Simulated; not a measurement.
{"formula": "Na2Cu(C5O5)2·6H2O", "space_group": "P-1", "property": "refractive index and optical absorption", "method": {"name": "r²SCAN+rVV10 by independent particles, moved to HSE06's gap, without excitons, local fields, phonons or spin–orbit coupling", "program": "dft", "known_error": "We have no test on magnets, and in our tests on 54 other crystals with direct gaps over 1.2 eV, it missed the refractive index measured below the gap by 3% on average."}, "notes": ["In a magnet one shift for all transitions is crude, and those within an ion's own shell, which colour many such crystals, are missing. Local fields, which are strong in a molecule or a molecular ion, would lower the index most along its bonds, and can halve the birefringence, though they hardly changed a carbonate's.", "The onsets share the error of HSE06's gap. In our tests on nine magnetic oxides of copper, HSE06's gap was always wider than the measured one, by 1.4 eV on average.", "Coordinates of k are in the reciprocal axes of the conventional cell.", "The remaining notes are on the crystal's structure and ground state.", "r²SCAN binds monovalent Cu in oxides too weakly against divalent Cu and the metal, by about 0.1 eV for each Cu atom in our test against measurement. So it makes Cu₂O unstable against CuO and Cu, though the real one is stable.", "Without a U, the gap in r²SCAN+rVV10 of a compound with moments on an open d shell can be several times too narrow.", "r²SCAN+rVV10 can choose the wrong magnetic order, or give one to a crystal that really has none."], "caution": "The crystal's structure or ground state is in some doubt; see the notes after the results.", "values": {"refractive_index_at_long_wavelengths": 1.85, "electronic_permittivity": 3.42, "refractive_index_at_589_nm": 1.98, "refractive_index_at_589_nm_by_polarisation": {"at 9° from a": 1.48, "at 7° from c": 2.16, "nearly perpendicular to the ac plane": 2.23}, "birefringence_at_long_wavelengths": 0.58, "birefringence_at_589_nm": 0.742, "abbe_number": 7.0, "onset_of_direct_absorption_at_1_per_μm_eV": 2.82, "onset_above_band_gap_eV": 0.18, "onset_of_direct_absorption_at_10_per_μm_eV": 3.45, "direct_absorption_at_589_nm_per_μm": 0, "efficiency_of_an_ideal_solar_cell_0.5_μm_thick_by_direct_absorption_percent": 5.0}, "structure": {"cell": {"a": 6.142, "b": 7.966, "c": 8.753, "alpha": 84.11, "beta": 83.09, "gamma": 70.05}, "sites": [["Na", "2i", 0.2551, 0.0003, 0.422], ["Cu", "1a", 0, 0, 0], ["H", "2i", 0.1558, 0.7666, 0.7114], ["H", "2i", 0.1822, 0.6919, 0.5502], ["H", "2i", 0.3093, 0.1584, 0.9327], ["H", "2i", 0.2683, 0.1714, 0.6949], ["H", "2i", 0.3142, 0.2895, 0.5475], ["H", "2i", 0.4203, 0.9524, 0.8748], ["C", "2i", 0.1984, 0.6363, 0.047], ["C", "2i", 0.2049, 0.6797, 0.2036], ["C", "2i", 0.2611, 0.5111, 0.301], ["C", "2i", 0.2716, 0.4442, 0.0398], ["C", "2i", 0.3099, 0.3644, 0.1975], ["O", "2i", 0.1304, 0.8026, 0.604], ["O", "2i", 0.1389, 0.7522, 0.9361], ["O", "2i", 0.1653, 0.8333, 0.2426], ["O", "2i", 0.2673, 0.4965, 0.4427], ["O", "2i", 0.2782, 0.0475, 0.9119], ["O", "2i", 0.2964, 0.3616, 0.922], ["O", "2i", 0.3484, 0.1666, 0.5927], ["O", "2i", 0.3729, 0.2017, 0.2351]], "relaxed_in": "r²SCAN+rVV10", "starting_structure": "a measured one from the Crystallography Open Database"}, "ground_state": {"method": "r²SCAN+rVV10", "program": "dft", "energy_above_hull_meV_per_atom": 167, "magnetic_order": "ferromagnetic", "kind_of_order_is_decided_in_this_method": false}, "notes_on_the_results": {"notes": ["Every transition is moved up by 1.32 eV, which makes the least direct gap 2.75 eV, as in HSE06. The band gap in HSE06 is 2.63 eV, and without a phonon or the flip of a spin nothing is absorbed between the two.", "The transition across r²SCAN+rVV10's least direct gap, at the zone-boundary point k = (0, 0, 0.5), is forbidden or nearly so: its Kane energy 2|p|²/m is under 0.01 eV. The first transition at that point whose mean Kane energy is 1 eV or more lies 0.75 eV higher.", "Some polarisation reaches 1 per μm at 2.78 eV, and at 3.54 eV all of them do, a spread of 0.76 eV. The first polarisation lies at 45° from b and the last at 12° from a, 73° apart. In between, the strongest absorption falls back to 0.42 per μm, at 3.24 eV.", "Up to 10 eV, the mean ε₂, smoothed, has peaks of 8.9 at 4.0 eV, 0.68 at 5.8 eV and 2.6 at 7.3 eV.", "Sunlight (AM1.5G) offers 4.7 mA/cm² above the band gap of 2.63 eV, of which a film 500 nm thick on a mirror, with no reflection at its front, absorbs 2.3 by direct transitions. With only the radiative loss of a perfect absorber with that gap, a film's efficiency would be 5.0%.", "The remaining notes are on the crystal's structure and ground state.", "Its volume ends 5% smaller than in the measured structure from which it began.", "The magnetic order is undecided, since the lowest states are too close to rank with confidence."]}, "run_times": {"this_property": ["HSE06 single point with band energies (41 atoms, 24 k-points, bands at 4 k-points, spin-polarised): 96 s on 16 vCPUs (AMD EPYC).", "r²SCAN+rVV10 single point with independent-particle optics, 2 runs (41 atoms, 120 k-points, spin-polarised): 1.8 min (1 k-point for the optics, 50 empty bands) and 28 min (98 empty bands) on 16 vCPUs (AMD EPYC).", "Together these used 8.5 vCPU-hours."]}}